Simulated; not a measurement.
{"formula": "Ca5Ta4O15", "space_group": "P-3c1", "property": "spin–orbit splittings at the band edges", "method": {"name": "r²SCAN with spin–orbit coupling", "program": "dft", "known_error": "In our tests on 11 semiconductors with no atom heavier than tellurium, r²SCAN's split-off energies were typically 5% under the measured ones (in Carrier and Wei, arXiv:cond-mat/0403409), while its gaps are usually too narrow, and its spin splittings have had only one test against measurement (Sakano et al., arXiv:1205.3005)."}, "notes": ["The bands, and so the gap, were made self-consistent with spin–orbit coupling, with no atom moved.", "The crystal has an inversion, which with time reversal keeps every level twofold, so no band's spins are split.", "Coordinates of k are in the reciprocal axes of the conventional cell.", "The remaining notes are on the crystal's structure and ground state.", "In a wide-gap oxide of Ti, V, Nb, Ta, Mo or W, the gap in r²SCAN is typically 0 to 15% below the measured edge of absorption, by our tests."], "caution": "The crystal's structure or ground state is in some doubt; see the notes after the results.", "values": {"r²SCAN_gap_without_the_coupling_eV": 4.22, "r²SCAN_gap_with_the_coupling_eV": 4.14, "valence_top_at": "near k = (0.46, 0, 0.5)", "conduction_bottom_at": "Γ", "valence_spin_splitting_meV": 0, "valence_spin_splitting_coefficient_α_eV_Å": 0, "conduction_spin_splitting_meV": 0, "conduction_spin_splitting_coefficient_α_eV_Å": 0}, "structure": {"cell": {"a": 5.506, "c": 22.698}, "sites": [["Ca", "2a", 0, 0, 0.25], ["Ca", "4d", "1/3", "2/3", 0.0194], ["Ca", "4d", "1/3", "2/3", 0.3671], ["Ta", "4c", 0, 0, 0.0927], ["Ta", "4d", "1/3", "2/3", 0.198], ["O", "6f", 0.4251, 0, 0.25], ["O", "12g", 0.0657, 0.3339, 0.444], ["O", "12g", 0.0823, 0.3248, 0.6549]], "relaxed_in": "r²SCAN", "starting_structure": "a guess, made by putting other elements into another crystal's structure, and relaxing or resizing it with learned potentials"}, "ground_state": {"method": "r²SCAN", "program": "dft", "energy_above_hull_meV_per_atom": 3, "magnetic_order": "none"}, "notes_on_the_results": {"notes": ["Without the coupling, neither edge is a threefold level that lies clear of the other bands, so no split-off energy is given.", "The remaining notes are on the crystal's structure and ground state.", "Learned potentials relaxed some other structures of this formula and put them higher, and DFT didn't calculate them, so one may still be lower."]}, "run_times": {"this_property": ["r²SCAN+SOC single point with band energies (48 atoms, 16 k-points, with a search for the band edges over many further k-points): 45 s on 16 vCPUs (AMD EPYC)."]}}